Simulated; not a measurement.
{"formula": "MnAu2Zn", "space_group": "P4/mmm", "property": "magnetocrystalline anisotropy and orbital moments", "method": {"name": "r²SCAN with spin–orbit coupling, in the projected form, by second variation, summed by tetrahedra", "program": "dft", "known_error": "On 20 ferromagnetic metals in our tests, given their measured structures and orders, it had the measured easy direction for 16 and the anisotropy constant within a factor of two for 10, but another order can reverse its sign. r²SCAN has no unique form for spins that can tilt. On 60 random magnets with small cells, in the DFT code but with smearing, older PAW data and coarser k-meshes, the spin–orbit part in its multicollinear form, which we trust less, differed from the projected form's by a median of 21%, and had the other sign for 6. In the projected form, second variation came within 10% of self-consistent runs for 56 of the 58 of those that had both."}, "notes": ["With so heavy an element, second variation can be a third off a self-consistent result.", "The anisotropy is for 0 K, and includes the dipolar energy. We haven't tested the orbital moments against measurements.", "The remaining notes are on the crystal's structure and ground state.", "r²SCAN can give a metal moments that are too large, or that the real one lacks, and can choose the wrong order."], "values": {"anisotropy_constant_MJ_per_m3": 10.9, "anisotropy_energy_meV_per_magnetic_atom": 4.4, "easy_axis": "c", "direction_is_clear_of_the_k_point_error": true, "orbital_moments_μB": {"spins along c": {"Mn": -0.016}, "spins along a": {"Mn": 0.004}}}, "structure": {"cell": {"a": 4.35, "c": 3.39}, "sites": [["Mn", "1a", 0, 0, 0], ["Au", "2e", 0, 0.5, 0.5], ["Zn", "1c", 0.5, 0.5, 0]], "relaxed_in": "r²SCAN", "starting_structure": "a calculated one from the Alexandria database"}, "ground_state": {"method": "r²SCAN", "program": "dft", "energy_above_hull_meV_per_atom": 1, "magnetic_order": "antiferromagnetic"}, "notes_on_the_results": {"notes": ["In the calculated order, spins are parallel out to 3.39 Å, and opposed in all of the Mn–Mn pairs at 4.35 Å and in all at 5.52 Å. The real crystal's pattern can be another.", "Spin–orbit coupling is added to the collinear state by second variation. In r²SCAN the spin moments within atomic spheres are Mn ±4.16 μB.", "The easy axis is c. Spins at right angles to it, along a, cost 4.36 meV per magnetic atom more, so K = 10.88 MJ/m³, to within about 0.22 from the k-points and how they are summed.", "In meV per magnetic atom, the energy along a less that along c is made of +4.22 from spin–orbit coupling in second variation with smearing, +0.06 from removing the smearing and +0.08 from the dipolar fields between the atoms (without a sample's shape). Half the change in each element's spin–orbit energy is Mn −0.25, Au +4.19, Zn −0.05. That splits what two elements cause together equally between them, and would add up to the first part if second order were exact.", "Orbital moments are means over a site's atoms, projected on orthogonalised (Löwdin) atomic orbitals, in second variation, and positive where parallel to the atom's spin.", "The dipolar part is summed over the spin density of the run without spin–orbit coupling. It leaves out each atom's field on itself, taking an atom to be all the points that lie nearest to it.", "In its projected form, r²SCAN sees the spin density only along the direction that is being tested, so a tilt of the spins away from that direction has no exchange field.", "The finest k-mesh has 2,592 points. The directions' energies are summed on it by tetrahedra, which have no smearing but converge more slowly with the k-mesh. The density, the spin and orbital moments and the elements' shares have a Gaussian smearing of 0.1 eV. The PAW data and the cutoff, of 528 eV, are the defaults of the DFT code."]}, "run_times": {"this_property": ["r²SCAN single point (8 atoms, 324 k-points, spin-polarised): 15 s on 4 vCPUs (Intel Xeon).", "NumPy and SciPy, dipolar sum over the spin density: 3 s on 4 vCPUs (Intel Xeon).", "r²SCAN single point with force-theorem magnetic anisotropy, continued from the converged state (8 atoms, 324 k-points, 2,592-point k-mesh for the non-self-consistent bands, spin-polarised): 2.6 min on 4 vCPUs (Intel Xeon).", "Together these used 12 vCPU-minutes."]}}